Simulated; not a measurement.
{"fragment": "Ru(CH2C(CH)CH2)(C6H6)", "formula": "RuC10H11", "covered_by": "O*, 20 in the cell, or 12.6 a nm²", "abbreviations": {"C6H6": "benzene, C6H6"}, "face": "Ru(0001)", "about": "Part of a network of reactions for the thermal atomic layer deposition of Ru on itself. The slab was cut from the crystal at rev-vdW-DF2's lattice (a = 2.711, c = 4.276 Å), and is 6.4 Å thick, with its lowest 50% of atoms held. In rev-vdW-DF2's tests of this slab with Cl, CO and an adatom, a finer k-mesh than the energies' moved an energy of adsorption by up to 0.01 eV (0.5%), a wider cell (where the site was the same) by 0.01 eV (0.6%), and more held layers by 0.07 eV (3.3%), where the percentages are of those energies' mean size.", "method": "Plane-wave PAW DFT in our DFT code. rev-vdW-DF2 made the structures and vibrations, from starts that learned potentials proposed, and r²SCAN+rVV10, optB88-vdW and RPBE are single points on those structures. optB88-vdW is close kin to rev-vdW-DF2, so their agreement shows little. RPBE has no dispersion, so it binds large fragments too weakly, to the slab and to each other. A star marks what is adsorbed. Energies are electronic, with no zero-point energy unless they say so. PET-MAD ran with D3 dispersion. The slab is Ru100, with its lowest 50 atoms held, in a cell of 1.59 nm² by 25 Å, with a dipole correction. Its k-mesh is 2×2 shifted for structures and 3×3 shifted for energies, which are extrapolated from a Gaussian smearing of 0.2 eV. Each energy had a search for lower electronic states. rev-vdW-DF2's also tested for a magnet, and the other methods have spin only where it found one. In a bond or a structure the slab's atoms are marked (s) and the layer's (l), and z is from the slab's highest atom under the layer alone. Atoms count as bonded within 1.22 times the sum of their covalent radii plus 0.1 Å, and hollows of different stacking aren't told apart. Wavenumbers are with the slab held still, so by the reduced mass the stretch of a bond to one of its atoms is too low, by up to about half where that atom is much the lighter. The layer is held still too, so the stretch of a heavy atom's bond to one of its light atoms can be several times too low. The layer's copies are spectators, and whatever the equation names is added to them. Every structure has that same count, which stay whole on the slab but are arranged anew, and its energy is taken against the layer alone, as its own search arranged it, which needn't be the lowest way. What is added can squeeze the spectators into the rest of a small cell, which can cost more than on a wide face at this coverage. Only a metal atom that is added, bare or in a complex, may bond to spectators, and not if one of its ligands is their like. Any other bond to one counts as another species, and so as another step. Whether such a layer would form, or last at a process's temperature, isn't tested here.", "the_layer_alone_in_rev-vdW-DF2": {"copies_by_their_bonds": {"O to 3 Ru": 20}}, "known_errors": ["Against 9 binding energies of H, O and small molecules on Ru, Rh and Ir, derived from measurements, the mean absolute error was 0.33 eV (29% of the mean size) in rev-vdW-DF2, 0.49 (43%) in r²SCAN+rVV10, 0.33 (29%) in optB88-vdW and 0.29 (25%) in RPBE. In rev-vdW-DF2, all of them were too strong. RPBE's error is mostly that of NH₃ and two alkanes, which it binds too weakly or not at all. In rev-vdW-DF2, 7 differences between them of over 0.2 eV (0.61 on average) were 25% off, and 100% had the right sign. So rev-vdW-DF2 missed our pass mark (0.2 eV and 25%, with differences under 50% off and 85% right in sign). Trends between faces are barely tested. No measured case had a halogen, a precursor or a large ligand, or was on Mo or a compound.", "In all 26 whole reactions that were checked against tabulated enthalpies (of metal halides, carbonyls and RuO₄), all four methods put the way from the gaseous precursor to the film too far uphill, by a mean 1.6 to 1.9 eV a molecule (47% to 57% of the mean size). Their spread doesn't show this error, and how it's shared among the steps is unknown.", "That check is of clean faces. Among spectators only two values were checked, water's binding among O on Ru and CO's barrier to burning among O on Rh (with 0.44 of a layer, against the measured 0.5), and the mean absolute error was 0.18 eV (20% of the mean size) in rev-vdW-DF2, 0.33 (37%) in r²SCAN+rVV10, 0.18 (21%) in optB88-vdW and 0.27 (30%) in RPBE. These are too few for a pass.", "A lower arrangement may exist. A fragment that is no step's reactant has seldom had such a start.", "Of 161 random states and tops on covered faces, a search twice as long from another seed found one lower by over 0.1 eV for 29 (18%), by 1.12 eV at most, and only a higher one for 25. It found one for 1 of the 2 that had none.", "In 14 random cases with no spin in the narrower cells, VASP's r²SCAN+rVV10 gave the saddles' heights over their two ends within 0.008 eV of this program's on average (1.0% of their mean size), and 0.04 eV at worst."], "search": "The learned potential PET-MAD relaxed 73 starts, and then 32 changes to the lowest. Some were set aside, as it bonded to a spectator (3 starts); it broke up (2 starts); two spectators came within bonding distance (2 starts). Another learned potential relaxed the lowest again. DFT relaxed 4 of the proposed structures.", "reaction": "Ru(solid) + 10 CH4(g) → Ru(CH2C(CH)CH2)(C6H6)* + 14.5 H2(g)", "its_energy_eV": {"covered": {"rev-vdW-DF2": 11.48, "r²SCAN+rVV10": 12.2, "optB88-vdW": 11.42, "RPBE": 15.71, "range": "4.29 eV, 34% of their mean size (0.78 eV without RPBE)", "signs": "agree"}, "clean": {"rev-vdW-DF2": 8.54, "r²SCAN+rVV10": 9.52, "optB88-vdW": 8.58, "RPBE": 11.94}}, "rise_from_the_clean_face_eV": {"rev-vdW-DF2": 2.94, "r²SCAN+rVV10": 2.68, "optB88-vdW": 2.84, "RPBE": 3.77, "range": "1.09 eV, 36% of their mean size (0.26 eV without RPBE)", "signs": "agree"}, "in_rev-vdW-DF2": {"bonded": "Ru to 3 Ru; C to 1 Ru (×4)", "bonded_on_the_clean_face": "Ru to 3 Ru; C to 2 Ru; C to 1 Ru (×3)", "bonds_to_the_slab_Å": {"Ru1–Ru(s)": [2.66, 2.7, 2.76], "C14–Ru(s)": [2.14], "C16–Ru(s)": [2.31], "C17–Ru(s)": [2.3], "C20–Ru(s)": [2.17]}, "own_bonds_Å": {"Ru1–C2": 2.27, "Ru1–C4": 2.25, "C2–C4": 1.42, "Ru1–C6": 2.26, "C4–C6": 1.43, "Ru1–C8": 2.26, "C6–C8": 1.41, "Ru1–C10": 2.28, "C8–C10": 1.42, "Ru1–C12": 2.28, "C2–C12": 1.42, "C10–C12": 1.42, "Ru1–C14": 2.08, "C14–C16": 1.46, "C16–C17": 1.41, "C16–C20": 1.45}, "bader_charge_e": 0.46, "bader_charges_e": {"Ru1": 0.61, "C2": -0.06, "C4": -0.07, "C6": -0.06, "C8": -0.05, "C10": -0.06, "C12": -0.05, "C14": -0.36, "C16": -0.07, "C17": -0.14, "C20": -0.11}, "work_function_eV": {"the_layer_alone": 6.58, "with_it": 4.8}, "wavenumbers_cm-1": "61 80 86 128 143 157 176 235 281 285 288 311 320 388 395 403 412 476 579 589 593 607 627 752 794 800 865 892 907 933 938 949 953 967 974 986 991 997 1015 1025 1052 1134 1139 1146 1161 1319 1331 1343 1376 1424 1426 1435 1462 1490 1498 2983 2996 3043 3075 3093 3101 3105 3110 3113 3124 3136", "to_the_nearest_spectators_Å": ["H18–O(l) 2.14", "H15–O(l) 2.27", "C20–O(l) 2.41"], "structure_Å": "Ru1 0.00 0.00 2.19; C2 1.45 0.28 3.92; H3 2.40 0.82 3.88; C4 0.24 0.94 4.22; H5 0.25 2.02 4.42; C6 -1.00 0.24 4.20; H7 -1.93 0.79 4.37; C8 -1.04 -1.12 3.85; H9 -1.99 -1.64 3.74; C10 0.18 -1.80 3.58; H11 0.15 -2.84 3.25; C12 1.41 -1.11 3.61; H13 2.32 -1.62 3.29; C14 -1.04 1.73 1.72; H15 -2.07 1.51 2.04; C16 -0.73 3.13 2.02; C17 -1.80 4.03 2.16; H18 -1.60 5.05 2.48; H19 -2.79 3.64 2.38; C20 0.66 3.54 2.07; H21 0.82 4.54 2.50; H22 1.36 2.79 2.45; Ru(s) -1.37 -0.97 0.00; Ru(s) -0.04 1.31 -0.12; Ru(s) 1.24 -0.94 -0.01; Ru(s) -1.43 3.72 -0.10; Ru(s) 1.23 3.65 -0.02; O(l) -1.41 6.71 1.14; O(l) -4.05 2.17 1.15; O(l) 2.66 4.45 1.09"}, "run_times": ["a search for a fragment's layers with the learned potential PET-MAD (137 atoms): 3,325 s on 16 vCPUs (AMD EPYC).", "anneals by molecular dynamics, and relaxations with a learned potential, and not DFT (120 atoms): 138 s on one shared H100.", "relaxations with a learned potential, and not DFT, 2 runs (120 to 142 atoms): 1 to 2 s each on one shared H100.", "rev-vdW-DF2 relaxation of a slab in our DFT code, 8 runs (120 to 142 atoms): 88 to 1,315 s each on 16 vCPUs (AMD EPYC, Intel Xeon).", "rev-vdW-DF2 single point on a slab in our DFT code, with a search for lower electronic states, 5 runs (120 to 142 atoms): 51 to 1,832 s each on 16 vCPUs (AMD EPYC, Intel Xeon).", "a search for a fragment's poses with the learned potential PET-MAD (122 atoms): 1,269 s on 16 vCPUs (AMD EPYC).", "a search for a fragment's poses among spectators with the learned potential PET-MAD (142 atoms): 614 s on 16 vCPUs (AMD EPYC).", "r²SCAN+rVV10 single point on a slab in our DFT code, with a search for lower electronic states, 2 runs (120 to 142 atoms): 359 to 402 s each on 16 vCPUs (AMD EPYC).", "optB88-vdW single point on a slab in our DFT code, with a search for lower electronic states, 2 runs (120 to 142 atoms): 126 to 331 s each on 16 vCPUs (AMD EPYC).", "RPBE single point on a slab in our DFT code, with a search for lower electronic states, 2 runs (120 to 142 atoms): 77 to 488 s each on 16 vCPUs (AMD EPYC, Intel Xeon).", "rev-vdW-DF2 force constants of an adsorbate by finite differences in our DFT code, 4 runs (142 atoms): 1,738 to 4,973 s each on 16 vCPUs (AMD EPYC, Intel Xeon)."]}